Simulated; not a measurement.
{"formula": "Sc3AlC", "space_group": "Pm-3m", "property": "orbital make-up of the electronic states", "method": {"name": "r²SCAN, with Löwdin's projections of the states", "program": "our DFT code", "known_error": "In our tests on 61 crystals, our DFT code and VASP agreed within 0.05 eV on a centre and 1 point on a share nine times in ten, but another choice of orbitals often changes a share by 10 to 60% of itself, and typically moves a centre by 0.1 eV, or by 0.3 for an early metal's d and 0.7 for a metal's p."}, "notes": ["Our DFT code projects the states on free atoms' orbitals, made orthogonal by Löwdin's method, and our own script averages over energy, so counts and shares are approximate.", "A shell's centre is the mean energy of the middle 80% of its filled states, over all its element's atoms, and its marks are the means around their 10% and 90% points. Its count includes its share of the bonds, so a formally empty shell has one too.", "Energies are from the Fermi level, and states are counted down to −17 eV. A shell may have gaps between its marks, so its centre is a mean and needn't be a level. Weight in a distant band can pull a mark far out, and the centre too.", "Densities of states are of both spins, and are converged to about 5%, except beside narrow peaks and in dips. Those at the Fermi level are averaged over about 0.1 eV, so beside a steep edge they take in its tail.", "The rest of the states lies in shells that aren't named, such as most elements' outer s, or in no orbital, as between the atoms. Most metals' empty p shells aren't projected on, so their neighbours' counts and shares take in part of that weight.", "The d shell of Sc is wide enough to take in part of the neighbours' states, so its weight in the filled states and at the Fermi level can be too high."], "values": {"filled_shells": {"Sc 3d": {"electrons_per_atom": 1.7, "centre_eV": -1.75, "lower_mark_eV": null, "upper_mark_eV": -0.5}, "Al 3p": {"electrons_per_atom": 2.9, "centre_eV": -1.3, "lower_mark_eV": -3.3, "upper_mark_eV": -0.5}, "C 2p": {"electrons_per_atom": 3.5, "centre_eV": -2.34, "lower_mark_eV": -3.6, "upper_mark_eV": -1.3}}, "states_at_the_fermi_level_per_eV_per_atom": 0.094, "mean_states_per_eV_per_atom_in_ranges_from_the_fermi_level": {"−1.5 to 0 eV": 0.76, "−0.3 to 0 eV": 0.1, "0 to 0.3 eV": 0.16, "0 to 1.5 eV": 0.42}, "shares_at_the_fermi_level_percent": {"Sc 3d": 87, "Al 3p": 9, "C 2p": 1, "the rest": 4}, "states_at_the_fermi_level_per_eV_per_atom_of_its_element": {"Sc 3d": 0.14, "Al 3p": 0.041, "C 2p": 0.003}}, "structure": {"cell": {"a": 4.502}, "sites": [["Sc", "3c", 0, 0.5, 0.5], ["Al", "1a", 0, 0, 0], ["C", "1b", 0.5, 0.5, 0.5]], "relaxed_in": "r²SCAN", "starting_structure": "a calculated one from the Materials Project"}, "ground_state": {"method": "r²SCAN", "program": "our DFT code", "energy_above_hull_meV_per_atom": 0, "magnetic_order": "none"}, "notes_on_the_results": {"notes": ["Part of Sc 3d lies far down, among the s bands, which pull its lower mark down to −5.6 eV, so that isn't given as a value.", "Within 1.5 eV of the Fermi level the density of states, per eV and atom and averaged over about 0.1 eV, is highest (1.24) at −0.55 eV. It stays above half of that from −1.68 to −0.38 eV. Within 1.5 eV of the Fermi level it is lowest (0.077) at −0.10 eV."]}, "run_times": {"this_property": ["Our DFT code, r²SCAN single point with density of states (5 atoms, 8×8×8 k-mesh, 15×15×15 k-mesh for the density of states): 5 s on 4 vCPUs (AMD EPYC)."]}}